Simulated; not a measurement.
{"molecule": "Cr(OH)", "what": "The cross section and rate for the ionisation of hydroxochromium by electrons, with its polarisability, in the gas", "formula": "HCrO", "ligands": {"OH": "hydroxo"}, "about": "Each species is calculated as one molecule in vacuum, in its lowest form found. Molecules are chosen to fill series, and some have never been made.", "series": ["The ions of M(OH), in the gas", "The ions of CrX, in the gas", "The ions of CrOₙ(OH), in the gas"], "method": {"structure": "The lowest form found of the neutral, a sextet, from starts that the learned potential OrbMol-v2 proposed. It was relaxed in ωB97X-D3(BJ), in PySCF.", "cross_section": "The binary-encounter-Bethe (BEB) model of Kim and Rudd (Phys. Rev. A 50, 3954), a formula with no fitted constant, on the binding and kinetic energies of Hartree–Fock orbitals from PySCF 2.15.1. Those are in def2-TZVP. The level with the largest share (75%) of the orbital that ωB97X-D3(BJ)'s ion lacks is moved to ωB97M-V's vertical ionisation energy, as is any that lies above that, and the others keep Hartree–Fock's energies, which are often too deep. The rates depend strongly on those levels, so they're rougher than the peak. It's the total over all the ions that a collision gives, but leaves out excitation followed by autoionisation. Orbitals of like energies are listed together. Atoms beyond Ne have that basis uncontracted, and SBKJC core potentials, after Huo and Kim (Chem. Phys. Lett. 319, 576). Ionisation from those cores is left out.", "on_G₀W₀'s_levels": "The same sum, on ωB97X-D3(BJ)'s orbitals in that basis, with their binding energies from PySCF's G₀W₀ (density-fitted, by analytic continuation), and with no level moved. Each estimates a band of the photoelectron spectrum, without spin–orbit coupling, though beyond about 20 eV a real band often breaks up into satellites. Levels that DFT puts deeper than 40 eV only keep DFT's energies, and are marked so. A level's make-up is Löwdin's, in the free atoms' orbitals. Each spin has levels of its own, which only roughly stand for the ion's multiplets.", "dipole_and_polarisability": "ωB97M-V without its VV10 term, in PySCF, with all electrons in x2c-TZVPPall and diffuse functions. The polarisability is the electronic part alone, from the dipole in small static fields."}, "checks_against_measurements": ["On 1 measured peak cross section of a transition metal's compound, BEB on Hartree–Fock's levels is off by 0.30 Å² (2.0%), but that is too few to judge. BEB on G₀W₀'s levels is off by 9.7%.", "The rates, and the cross sections away from the peak, aren't checked.", "On 23 measured first photoelectron bands of transition metals' compounds (mostly closed shells), G₀W₀ is off by a mean of 0.25 eV (2.6%) and at most 0.7 eV, which passes the limit of 5% that was set beforehand. Their deeper levels aren't checked.", "On 16 measured polarisabilities (of hydrides, halides, three metallocenes and OsO4), ωB97M-V is off by a mean of 0.31 Å³ (3.6%), which passes the limit of 6% that was set beforehand, as do its trends. It had no case like this one, so this counts as unchecked."], "vertical_ionisation_energy_eV": {"ωB97M-V": 7.59, "PBE0-D3(BJ)": 7.76, "r²SCAN-D4": 7.94, "B2GP-PLYP-D3(BJ)": 7.56, "CCSD(T)": 7.65}, "Hartree–Fock_orbitals_[binding_eV,kinetic_eV,electrons]": [[7.3, 15.2, 1, "moved to the ionisation energy"], [11.3, 77.3, 1], [12.0, 56.5, 1], [12.2, 74.0, 1], [12.5, 59.7, 1], [13.7, 144.3, 2], [14.5, 120.4, 1], [15.3, 129.2, 1], [16.4, 53.5, 1], [16.9, 67.5, 1], [33.7, 73.6, 2], [54.4, 82.7, 2], [56.1, 82.3, 1], [65.7, 84.1, 2], [66.4, 83.9, 1], [91.0, 45.3, 1], [100.1, 45.8, 1], [557.4, 794.4, 2]], "BEB_cross_section_Å²": {"8 eV": 0.0787, "10 eV": 0.472, "12 eV": 0.826, "15 eV": 1.54, "20 eV": 2.7, "30 eV": 4.16, "50 eV": 5.29, "70 eV": 5.57, "100 eV": 5.54, "200 eV": 4.68, "500 eV": 2.95, "1000 eV": 1.85}, "its_peak": {"eV": 80, "Å²": 5.6}, "BEB_rate_coefficient_for_Maxwellian_electrons_m³_per_s": {"kT = 2 eV": {"value": 4.9e-16, "with_the_methods'_highest_and_lowest_ionisation_energies": [3.9e-16, 5e-16]}, "kT = 3 eV": {"value": 2.5e-15, "with_the_methods'_highest_and_lowest_ionisation_energies": [2.2e-15, 2.6e-15]}, "kT = 5 eV": {"value": 1.2e-14, "with_the_methods'_highest_and_lowest_ionisation_energies": [1.1e-14, 1.2e-14]}, "kT = 10 eV": {"value": 4.6e-14, "with_the_methods'_highest_and_lowest_ionisation_energies": [4.4e-14, 4.7e-14]}}, "on_G₀W₀'s_levels": {"G₀W₀_levels_[binding_eV,kinetic_eV,electrons,make-up]": [[7.6, 47.4, 1, "62% Cr 4s, 30% Cr 3d"], [8.3, 119.3, 1, "56% Cr 3d, 38% O 2p"], [9.0, 137.1, 3, "91% Cr 3d"], [10.4, 58.2, 1, "93% O 2p"], [10.9, 62.0, 1, "91% O 2p"], [11.2, 77.8, 2, "66% O 2p, 32% Cr 3d"], [15.0, 57.3, 2, "70% O 2p"], [28.8, 74.5, 2, "75% O 2s"], [48.6, 82.0, 3, "100% Cr 3p", "DFT's"], [53.9, 83.2, 3, "100% Cr 3p", "DFT's"], [78.8, 44.9, 1, "99% Cr 3s", "DFT's"], [83.6, 45.4, 1, "100% Cr 3s", "DFT's"], [521.1, 793.9, 2, "100% O 1s", "DFT's"]], "BEB_cross_section_Å²": {"8 eV": 0.0428, "10 eV": 0.394, "12 eV": 0.983, "15 eV": 1.95, "20 eV": 3.36, "30 eV": 5.08, "50 eV": 6.54, "70 eV": 7.0, "100 eV": 7.02, "200 eV": 6.0, "500 eV": 3.8, "1000 eV": 2.38}, "its_peak": {"eV": 86, "Å²": 7.07}, "BEB_rate_coefficient_for_Maxwellian_electrons_m³_per_s": {"kT = 2 eV": 5e-16, "kT = 3 eV": 2.9e-15, "kT = 5 eV": 1.4e-14, "kT = 10 eV": 5.7e-14}, "agreement": "Its first level, at 7.55 eV, is 1% below ωB97M-V's vertical ionisation energy. Its peak is 26% above that on Hartree–Fock's levels, and its rate at kT = 3 eV is 14% above theirs."}, "in_ωB97M-V": {"dipole_moment_D": 3.02, "mean_polarisability_Å³": 8.81}, "atoms_in_ωB97X-D3(BJ)_Å": "Cr 0.000 0.000 0.000; O 0.685 -0.336 1.665; H 1.309 -1.046 1.831", "run_times": ["ωB97X-D3(BJ) relaxations of a neutral species, with its vibrations, and its single points in four functionals and with spin–orbit coupling, and its ions at that structure, its Hartree–Fock orbitals and its dipole in small fields, in PySCF (3 atoms): 201 s on 4 vCPUs (AMD EPYC).", "ωB97X-D3(BJ) single points of a neutral and its cation, with the neutral's Hartree–Fock orbitals and G0W0 levels, in PySCF (3 atoms): 23 s on 4 vCPUs (AMD EPYC)."]}